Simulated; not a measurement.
{"formula": "LaMoO4Cl", "space_group": "P2_1/c", "property": "band gap", "method": {"name": "HSE06, without phonons or spin–orbit coupling, but for the values that name the coupling", "program": "dft"}, "caution": "The crystal's structure or ground state is in some doubt; see the notes after the results.", "values": {"band_gap_eV": 4.14, "gap_type": "direct", "valence_top_at": "Γ", "conduction_bottom_at": "Γ", "least_direct_gap_eV": 4.14, "band_gap_with_spin_orbit_eV": 4.13}, "structure": {"cell": {"a": 19.237, "b": 5.837, "c": 8.022, "beta": 90.04}, "sites": [["La", "4e", 0.1045, 0.199, 0.1273], ["La", "4e", 0.3956, 0.7002, 0.3781], ["Mo", "4e", 0.1789, 0.7477, 0.4127], ["Mo", "4e", 0.3212, 0.2435, 0.6618], ["O", "4e", 0.1332, 0.0175, 0.4012], ["O", "4e", 0.1357, 0.0101, 0.8462], ["O", "4e", 0.1728, 0.6857, 0.6282], ["O", "4e", 0.2321, 0.2402, 0.6205], ["O", "4e", 0.2681, 0.7337, 0.8741], ["O", "4e", 0.327, 0.1841, 0.8777], ["O", "4e", 0.3641, 0.5182, 0.651], ["O", "4e", 0.3673, 0.5095, 0.0969], ["Cl", "4e", 0.0117, 0.7393, 0.6244], ["Cl", "4e", 0.4882, 0.2401, 0.8727]], "relaxed_in": "r²SCAN", "starting_structure": "a calculated one from the Materials Project"}, "ground_state": {"method": "r²SCAN", "program": "dft", "energy_above_hull_meV_per_atom": 0, "band_gap_eV": 3.24, "magnetic_order": "none"}, "notes_on_the_results": {"notes": ["The gap with spin–orbit coupling is HSE06's, less the 0.01 eV that the coupling takes from the gap in r²SCAN on this structure.", "The remaining notes are on the crystal's structure and ground state.", "Learned potentials relaxed some other structures of this formula and put them higher, and DFT didn't calculate them, so one may still be lower."], "on_the_method": {"known_error": "In our tests on 35 oxides of early transition metals to which it gave over 4 eV, HSE06's gap was always wider than the measured one, mostly an edge of absorption, by 1.0 eV on average."}}, "run_times": {"this_property": ["HSE06 single point with band energies (56 atoms, 8 k-points, bands at 4 k-points): 53 s on 32 vCPUs (AMD EPYC).", "r²SCAN+SOC single point with band energies (56 atoms, 12 k-points, with a search for the band edges over many further k-points): 60 s on 16 vCPUs (AMD EPYC).", "Together these used 44 vCPU-minutes.", "Of these, the runs added for a study of the band edges with spin–orbit coupling (methods run: r²SCAN+SOC) used 16 vCPU-minutes.", "A calculation may also rest on runs that weren't added for it."]}}